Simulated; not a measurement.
{"title": "A matched pair for the selective deposition of Ru: Ru(tmm)(CO)₃, with PhSH as the inhibitor, on Ru(0001) and on SiOCH", "precursor": "Ru(tmm)(CO)₃ [tricarbonyl(trimethylenemethane)ruthenium]", "inhibitor": "PhSH [benzenethiol]", "co-reactant": "H₂ [hydrogen]", "series": ["Selective deposition: Ru(tmm)(CO)₃ [tricarbonyl(trimethylenemethane)ruthenium], after each inhibitor, on two surfaces. The first is bare Ru(0001), and the second is methylated amorphous SiO₂ (a model of SiOCH), with 2.8 Si–CH₃ and 1.4 OH per nm²"], "method": "Plane-wave PAW DFT, on periodic slabs. Learned potentials quenched any glass and proposed the poses and paths, and r²SCAN+rVV10 refined the lowest, so it gives the structures, bond lengths and charges. The other functionals' energies are single points on those structures, with hybrids only where the slab has a gap. A lower pose or path may exist, and only a few sorts of first reaction were searched. On a layer those were up to three sorts at what is left of the surface, and one attack on the inhibitor.", "known_errors": "Such calculations failed our test of whether they predict a measured selectivity. A kinetic rule, which we fixed beforehand, turned their energies into a call of growth on one surface, on the other, or with no selectivity. It was right for 22 of 50 published cases (44%), where always saying “no selectivity” is right for 25. Of the 25 selective cases it got 6 and had 3 backwards, and it called 9 of the other 25 selective. Where all the functionals agreed it was right for 19 of 38. On 24 further cases it got 11, as does that same guess. This tests the slabs, the energies and that rule together, and says nothing of any one energy's accuracy. The simpler comparisons of rates that are given here weren't tested themselves, and neither they nor the methods' agreement should be read as a forecast of whether or where a film grows. Each surface is one small, ideal patch, which is taken to stay as it is. A rate is that of the most reactive site that was found, however scarce, so a face with few such sites can seem as reactive as one with many. Steps, grain boundaries, dirt, later reactions, the precursor's decomposition in the gas and the growth of nuclei are left out, so a ratio of first steps' rates isn't a film's selectivity. This method's transition states missed our check against measurements: r²SCAN+rVV10 put 18 of 19, mostly of small molecules on silicon and metals, lower against the gas than experiments do, and was off by 0.38 eV on average (76% of their mean size, or 3.7 decades in a rate at 250 °C), and rev-vdW-DF2 by 0.30 eV (59%). A second check judged r²SCAN+rVV10's mean errors by pass marks that we fixed beforehand. Its measurements are mostly of small molecules, and its desorptions mostly of weakly bound ones, near 200 K. The 55 free-energy barriers to desorption from metals were 22% off, mostly too high, which passes, but is no better than guessing one value for all (rev-vdW-DF2 was 30% off, mostly too low, and misses). Without Au and Ag r²SCAN+rVV10's error is 32%, which would miss. The 31 on bare oxides and graphite were 18% off, which passes (rev-vdW-DF2 was 29% off, and misses). The 20 prefactors of desorption were 1.5 decades off, mostly too high, which only just passes, but is no better than guessing one value for all. The 16 free-energy barriers to a first reaction on metals were 26% off, mostly too low, which misses (rev-vdW-DF2 was 26% off, mostly too low, and misses). The 14 free-energy barriers to a layer's decomposition on metals were 51% off, mostly too high, which misses, and is no better than guessing one value for all (rev-vdW-DF2 was 50% off, and misses). The worst was four times too high, in a perfect layer that left its fragments no free site, and 3 more layers gave no value. The 10 chances that a precursor reacts at a collision were 4.2 decades off, too high in 8, which misses, and is no better than guessing one value for all (rev-vdW-DF2 was 4.0 decades off, too high in 8, and misses). About half of those references are our estimates from the dose that saturates a face, whereas the calculation is for its best site. The 12 chances that H₂ or CH₄ reacts at a collision with a metal were 1.6 decades off, too high in 12, which passes (rev-vdW-DF2 was 1.0 decades off, too high in 10, and passes). The 43 full layers' densities were 27% off, which misses. On metals the outcome was right for 42 of 43 molecules that react on heating, and 18 of 27 that leave whole, which misses. Another 5 of its slowest cases hadn't ended. No rate was checked for a precursor of Mo, Ru or Hf, on a native oxide, or for any precursor on a layer. The SiOCH slab may not be in its lowest form. ", "definitions": "Energies are electronic ones, in eV, with no zero-point term. A binding energy, a top and a reaction energy count from the surface and the molecule apart, and are negative where they lie lower. A reaction's top is its highest saddle, or what stands in for one, and its products may lie higher still. Its barrier is that top above the whole molecule's bound state, as it's given. No barrier was searched between that state and the gas or a path's start, so the desorption barrier is taken as the binding's size. A reaction's values are those of the site where its path was followed, and its product may lie lower at another. A table of the fastest reaction's rates takes each method's own fastest at each temperature. But on a layer each reaction's way in from the gas was followed too, and gives the top where it's the harder step. A layer's loss counts from the intact layer, with any co-reactant apart. It's that of one of the better-held molecules, so a weaker one may go sooner, and the last ones later. A method that has no value for it is given r²SCAN+rVV10's in the fates. Those and the uptakes are a freshly dosed layer's, before any co-reactant. A star marks what is bound to the surface, and ·H a molecule or ligand that has taken up a hydrogen.", "rates": {"about": "Rates are by transition-state theory, from each named method's energies on r²SCAN+rVV10's structures, with a value for each temperature. The spread is the range of the methods' logarithms. rev-vdW-DF2 and optB88-vdW are close kin, so their agreement shows little. Gases are ideal, with their translation, rigid rotation, symmetry number and spin. Calculated vibrations are r²SCAN+rVV10's harmonic ones, of the whole molecule and of the surface's light atoms that it engages. A small imaginary one counts as real, and any under 50 cm⁻¹ is raised to that. Estimated vibrations come from a rule of ours, which turns a gas's rigid motions into soft vibrations and is fitted to calculated ones, so their prefactors are only typical ones. On 919 calculated states, most of them outside that fit, it misses the free energy's thermal part by 12% on average (about 13-fold in a rate at 280 °C), and by far more with bulky ligands, so it's shifted to match a like calculated state where there is one. For a bulky precursor that is bonded or reacting on an insulator's layer, that shift instead comes from fits of ours to how tightly its structure is held, made on about 4,000 calculated states. With each face left out in turn, they miss those states' thermal part by 5% on average (about threefold in a rate at 250 °C). They're less sure in the most crowded states, and at a top that is no saddle. On a conductor's layer the same fits are used, and are less sure, since they were made on insulators. They're corrected there by half of their mean miss on the clean face, for that precursor or else for others. Every site is taken to cover 0.2 nm², to match the calculated one, to ignore its neighbours and to trap each molecule that strikes it while it's empty. Desorption follows from that by detailed balance. “At once” marks a constant over kT/h, about 10¹³ s⁻¹, where this theory fails and no spread is given. A reaction's rate is how fast an unreacted site is converted for good, if that were its only reaction. A product can fall back until its by-product leaves, or until a further step uses it up, which is assumed to take a second. Only the time that a site spends unreacted is counted, so a rate can exceed that step's. A layer's group that leaves as a molecule counts as lost only once it's in the gas. An H atom that splits off an arriving molecule on a metal is assumed not to return. The rate includes the wait for a molecule, so it can't exceed the collisions, and methods that all reach that limit may still differ on the barrier. Tunnelling, other conformers and a weakly bound molecule's free gliding are left out, so the spread isn't the whole error. These are single steps on an ideal face, and not rates of growth.", "celsius": [150, 250, 350], "pressures_Pa": {"precursor": 10, "inhibitor": 100, "co-reactant": 100}}, "surfaces": {"Ru(0001)": {"is": "bare Ru(0001)", "work_function_eV": {"r²SCAN+rVV10": 5.15}}, "SiOCH": {"is": "methylated amorphous SiO₂ (a model of SiOCH), with 2.8 Si–CH₃ and 1.4 OH per nm²", "note": "This is one patch of 1.5 nm² of one glass, whose sites differ from each other and from other patches'. It has strained small rings, and hollows about 5 Å deep. Its methyls are all on top, where a real low-k film also has them inside, and often pores.", "slab's_band_edges_from_the_vacuum_eV": {"r²SCAN+rVV10": {"highest_filled": -7.73, "lowest_empty": -1.43}, "HSE06-D3(BJ)": {"highest_filled": -8.57, "lowest_empty": -1.24}}}}, "precursor_on_the_clean_surfaces": {"Ru(0001)": {"cell": "1.01 nm², 64 atoms before the gas, 3×3 k-points and 540 eV", "doubts": ["Some of these results are doubtful; see the notes after them."], "whole_molecule": {"held_by": "10 bonds between its C and the face's Ru, 3 bonds between its Ru and the face's Ru and 1 bond between its O and the face's Ru", "shortest_distances_Å": {"its C to the face's Ru": 2.0, "its Ru to the face's Ru": 2.66, "its O to the face's Ru": 2.19}, "its_most_stretched_bond": "Ru–C, by 61%", "bader_charge_of_the_bound_molecule_e": -1.39, "binding_energy_eV": {"r²SCAN+rVV10": -4.17, "rev-vdW-DF2": -3.54, "optB88-vdW": -3.2, "spread": "0.97 eV (23%)"}, "vibrations": "calculated", "desorption": {"log10_prefactor_per_second_at_250_C": 18.9, "log10_rate_constant_per_second": {"r²SCAN+rVV10": [-32.3, -22.5, -15.8], "rev-vdW-DF2": [-24.7, -16.3, -10.7], "optB88-vdW": [-20.7, -13.1, -8.0], "spread": [11.6, 9.4, 7.8]}}}, "fastest_reaction_by_r²SCAN+rVV10_at_250_C": {"equation": "Ru(tmm)(CO)₃ → C₇H₅O₃Ru* + H*, by C–H scission", "doubts": ["Its top is the highest structure on the lowest way through all that DFT's search calculated, and may be no true saddle.", "Some of these results are doubtful; see the notes after them."], "sort": "scission of one of its C–H bonds", "lengths_at_its_top_Å": {"C–H, parting": 1.57}, "bader_charge_of_the_gas's_atoms_at_its_end_e": -1.74, "barrier_eV": {"r²SCAN+rVV10": 0.26, "rev-vdW-DF2": 0.26, "optB88-vdW": 0.31, "spread": "0.05 eV (19%)"}, "top_eV": {"r²SCAN+rVV10": -3.91, "rev-vdW-DF2": -3.27, "optB88-vdW": -2.89, "spread": "1.02 eV (26%)"}, "reaction_energy_eV": {"r²SCAN+rVV10": -4.55, "rev-vdW-DF2": -3.88, "optB88-vdW": -3.49, "spread": "1.06 eV (23%)"}, "vibrations": "calculated", "log10_prefactor_per_second_at_250_C": 13.1, "notes_on_the_results": {"doubts": ["An approximate top stands in for its transition state, so its rate is rough."]}}, "log10_rate_of_the_fastest_reaction_per_site_per_second": {"r²SCAN+rVV10": [4.2, 4.2, 4.1], "rev-vdW-DF2": [4.2, 4.2, 4.1], "optB88-vdW": [4.2, 4.2, 4.1], "spread": [0.0, 0.0, 0.0]}, "other_reactions": [{"equation": "Ru(tmm)(CO)₃ → Ru(tmm)(CO)₂* + CO*", "doubts": ["Some of these results are doubtful; see the notes after them."], "r²SCAN+rVV10": {"reaction_energy_eV": -4.26}, "notes_on_the_results": {"doubts": ["At 250 °C its product mostly falls back.", "Its top has no imaginary vibration among the atoms that were moved, so it's very flat, or needs more of the face to move.", "Its reaction energy is that of a lower form of the product, to which no way was calculated."]}}], "notes_on_the_results": {"doubts": ["The bound molecule has a bond far longer than in the gas (Ru–C, by 61%), so it's only loosely called whole. Its binding, and the barriers that count from it, are those of a molecule that has already opened or partly come apart."]}}, "SiOCH": {"cell": "1.45 nm², 109 atoms before the gas, 1×1 k-points and 540 eV", "whole_molecule": {"held_by": "1 hydrogen bond between its O and the face's H", "shortest_distances_Å": {"its O to the face's H": 2.1}, "bader_charge_of_the_bound_molecule_e": 0.0, "binding_energy_eV": {"r²SCAN+rVV10": -0.62, "rev-vdW-DF2": -0.55, "optB88-vdW": -0.78, "HSE06-D3(BJ)": -0.7, "ωB97M-V": -0.64, "spread": "0.23 eV (37%)"}, "vibrations": "calculated", "desorption": {"log10_prefactor_per_second_at_250_C": 17.4, "log10_rate_constant_per_second": {"r²SCAN+rVV10": [11.4, 12.6, "at once"], "rev-vdW-DF2": [12.3, "at once", "at once"], "optB88-vdW": [9.5, 11.0, 12.0], "HSE06-D3(BJ)": [10.5, 11.8, 12.7], "ωB97M-V": [11.2, 12.4, "at once"], "spread": [2.8, null, null]}}}, "fastest_reaction_by_r²SCAN+rVV10_at_250_C": {"equation": "O–H* + Ru(tmm)(CO)₃ → O–Ru(CO)₃(tmm·H)*", "doubts": ["Some of these results are doubtful; see the notes after them."], "sort": "addition of the face's O–H to its tmm ligand and its Ru", "lengths_at_its_top_Å": {"O–H, parting": 0.99, "H–C, forming": 1.87, "Ru–O, forming": 2.7}, "bader_charge_of_the_gas's_atoms_at_its_end_e": 0.73, "barrier_eV": {"r²SCAN+rVV10": 1.07, "rev-vdW-DF2": 1.01, "optB88-vdW": 1.0, "HSE06-D3(BJ)": 1.14, "ωB97M-V": 1.27, "spread": "0.27 eV (25%)"}, "top_eV": {"r²SCAN+rVV10": 0.46, "rev-vdW-DF2": 0.47, "optB88-vdW": 0.22, "HSE06-D3(BJ)": 0.44, "ωB97M-V": 0.63, "spread": "0.41 eV (89%)"}, "reaction_energy_eV": {"r²SCAN+rVV10": -0.94, "rev-vdW-DF2": -0.77, "optB88-vdW": -1.09, "HSE06-D3(BJ)": -0.95, "ωB97M-V": -1.05, "spread": "0.32 eV (34%)"}, "vibrations": "calculated", "log10_prefactor_per_second_at_250_C": 13.0, "notes_on_the_results": {"doubts": ["By r²SCAN+rVV10 at 250 °C its product mostly falls back, so its rate rests on the assumed further step, and would be higher if that is quicker.", "Its saddle is very loose, or another motion's.", "Its reaction energy is that of a lower form of the product, to which no way was calculated."]}}, "log10_rate_of_the_fastest_reaction_per_site_per_second": {"r²SCAN+rVV10": [-6.7, -6.1, -7.2], "rev-vdW-DF2": [-6.9, -7.6, -8.6], "optB88-vdW": [-4.0, -4.6, -6.1], "HSE06-D3(BJ)": [-6.5, -6.0, -7.2], "ωB97M-V": [-8.8, -7.3, -6.6], "spread": [4.8, 3.0, 2.5]}, "other_reactions": [{"equation": "Ru(tmm)(CO)₃ → Ru(tmm)(CO)₂* + CO", "r²SCAN+rVV10": {"reaction_energy_with_the_by_product_in_the_gas_eV": 1.17}}]}}, "inhibitor_on_the_clean_surfaces": {"Ru(0001)": {"cell": "1.01 nm², 64 atoms before the gas, 3×3 k-points and 510 eV", "whole_molecule": {"held_by": "3 bonds between its S and the face's Ru and 5 bonds between its C and the face's Ru", "shortest_distances_Å": {"its S to the face's Ru": 2.35, "its C to the face's Ru": 2.12}, "its_most_stretched_bond": "C–C, by 4%", "bader_charge_of_the_bound_molecule_e": -0.58, "binding_energy_eV": {"r²SCAN+rVV10": -3.65, "rev-vdW-DF2": -3.16, "optB88-vdW": -2.77, "spread": "0.88 eV (24%)"}, "vibrations": "calculated", "desorption": {"log10_prefactor_per_second_at_250_C": 19.5, "log10_rate_constant_per_second": {"r²SCAN+rVV10": [-24.2, -15.9, -10.2], "rev-vdW-DF2": [-18.5, -11.2, -6.3], "optB88-vdW": [-13.8, -7.4, -3.1], "spread": [10.4, 8.5, 7.1]}}}, "fastest_reaction_by_r²SCAN+rVV10_at_250_C": {"equation": "PhSH → SPh* + H*, by S–H scission", "doubts": ["Some of these results are doubtful; see the notes after them."], "sort": "scission of its S–H bond", "lengths_at_its_top_Å": {"S–H, parting": 1.39}, "bader_charge_of_the_gas's_atoms_at_its_end_e": -0.97, "barrier_eV": {"r²SCAN+rVV10": 0.26, "rev-vdW-DF2": 0.16, "optB88-vdW": 0.06, "spread": "0.20 eV (77%)"}, "reaction_energy_eV": {"r²SCAN+rVV10": -5.01, "rev-vdW-DF2": -4.5, "optB88-vdW": -4.16, "spread": "0.85 eV (17%)"}, "vibrations": "calculated", "log10_prefactor_per_second_at_250_C": 12.5, "notes_on_the_results": {"doubts": ["Its saddle is very loose, or another motion's.", "Its reaction energy is that of a lower form of the product, to which no way was calculated."]}}, "log10_rate_of_the_fastest_reaction_per_site_per_second": {"r²SCAN+rVV10": [5.4, 5.3, 5.3], "rev-vdW-DF2": [5.4, 5.3, 5.3], "optB88-vdW": [5.4, 5.3, 5.3], "spread": [0.0, 0.0, 0.0]}, "other_reactions": [{"equation": "PhSH → S* + C₆H₅* + H*, in which further bonds part too", "r²SCAN+rVV10": {"reaction_energy_eV": -5.66}, "notes_on_the_results": {"doubts": ["Bonds other than its own changed too, and the energies include that."]}}]}, "SiOCH": {"cell": "1.45 nm², 109 atoms before the gas, 1×1 k-points and 540 eV", "whole_molecule": {"held_by": "1 hydrogen bond between its S and the face's H", "shortest_distances_Å": {"its S to the face's H": 2.5}, "bader_charge_of_the_bound_molecule_e": 0.05, "binding_energy_eV": {"r²SCAN+rVV10": -0.81, "rev-vdW-DF2": -0.78, "optB88-vdW": -1.03, "HSE06-D3(BJ)": -0.98, "ωB97M-V": -0.88, "spread": "0.25 eV (31%)"}, "vibrations": "calculated", "desorption": {"log10_prefactor_per_second_at_250_C": 17.0, "log10_rate_constant_per_second": {"r²SCAN+rVV10": [8.8, 10.4, 11.4], "rev-vdW-DF2": [9.1, 10.6, 11.6], "optB88-vdW": [6.1, 8.2, 9.6], "HSE06-D3(BJ)": [6.7, 8.7, 10.0], "ωB97M-V": [7.8, 9.6, 10.8], "spread": [3.0, 2.4, 2.0]}}}, "fastest_reaction_by_r²SCAN+rVV10_at_250_C": {"equation": "OH* + PhSH → SPh* + H₂O", "sort": "condensation of its S–H with the face's O–H group", "lengths_at_its_top_Å": {"S–H, parting": 1.79, "Si–O, parting": 1.8, "H–O, forming": 1.1, "Si–S, forming": 2.47}, "barrier_eV": {"r²SCAN+rVV10": 1.81, "rev-vdW-DF2": 1.75, "optB88-vdW": 1.92, "HSE06-D3(BJ)": 1.9, "ωB97M-V": 1.97, "spread": "0.22 eV (12%)"}, "reaction_energy_with_the_by_product_in_the_gas_eV": {"r²SCAN+rVV10": 0.53, "rev-vdW-DF2": 0.48, "optB88-vdW": 0.4, "HSE06-D3(BJ)": 0.35, "ωB97M-V": 0.46, "spread": "0.18 eV (34%)"}, "the_same_with_the_product_settled_to_a_lower_form_which_the_rates_do_not_use_eV": {"r²SCAN+rVV10": 0.33, "rev-vdW-DF2": 0.27, "optB88-vdW": 0.17, "HSE06-D3(BJ)": 0.1, "ωB97M-V": 0.22, "spread": "0.23 eV (70%)"}, "desorption_barrier_of_the_by_product_eV": {"r²SCAN+rVV10": 0.36, "rev-vdW-DF2": 0.32, "optB88-vdW": 0.39, "HSE06-D3(BJ)": 0.34, "ωB97M-V": 0.34, "spread": "0.07 eV (19%)"}, "vibrations": "calculated", "log10_prefactor_per_second_at_250_C": 11.8}, "log10_rate_of_the_fastest_reaction_per_site_per_second": {"r²SCAN+rVV10": [-12.6, -10.2, -8.6], "rev-vdW-DF2": [-12.2, -9.9, -8.3], "optB88-vdW": [-11.4, -9.2, -7.7], "HSE06-D3(BJ)": [-11.6, -9.4, -7.9], "ωB97M-V": [-13.6, -11.0, -9.3], "spread": [2.2, 1.8, 1.6]}, "other_reactions": [{"equation": "PhSH → SPh* + H*, by S–H scission, opening one of the face's Si–O bonds", "doubts": ["Some of these results are doubtful; see the notes after them."], "r²SCAN+rVV10": {"reaction_energy_eV": -1.23}, "notes_on_the_results": {"doubts": ["Its saddle is very loose, or another motion's."]}}]}}, "inhibitor_layers": {"Ru(0001)": {"form": "a layer of C₆H₅S from PhSH, held by S–Ru and C–Ru bonds (PhSH → C₆H₅S* + ½ H₂)", "molecules_in_the_cell": 3, "molecules_per_nm2": 1.9, "height_Å": 2.6, "bonds_to_the_face": {"S–Ru": {"for_each_molecule": 3.0, "mean_Å": 2.54}, "C–Ru": {"for_each_molecule": 5.7, "mean_Å": 2.32}}, "share_of_the_face_hidden_from_above": 0.79, "widest_opening_from_above_Å": 2.1, "widest_opening_with_one_missing_Å": 7.2, "energy_of_adding_the_first_eV": {"r²SCAN+rVV10": -4.57, "rev-vdW-DF2": -4.14, "optB88-vdW": -3.82, "spread": "0.75 eV (16%)"}, "loss_by_H₂": {"equation": "C₆H₅S* + H₂ → PhSH + H*", "doubts": ["Some of these results are doubtful; see the notes after them."], "top_eV": {"r²SCAN+rVV10": 0.57, "rev-vdW-DF2": 0.62, "optB88-vdW": 0.62, "spread": "0.05 eV (9%)"}, "note": "In r²SCAN+rVV10 its top is crossed far faster than this, and the rate is set by the escape of what leaves.", "reaction_energy_with_the_by_product_adsorbed_eV": {"r²SCAN+rVV10": 0.48, "rev-vdW-DF2": 0.55, "optB88-vdW": 0.58, "spread": "0.10 eV (21%)"}, "reaction_energy_with_the_by_product_in_the_gas_eV": {"r²SCAN+rVV10": 3.55, "rev-vdW-DF2": 3.25, "optB88-vdW": 3.02, "spread": "0.53 eV (15%)"}, "vibrations": "calculated", "log10_rate_per_molecule_per_second": {"r²SCAN+rVV10": [-33.6, -24.8, -19.3], "rev-vdW-DF2": [-29.6, -22.0, -16.9], "optB88-vdW": [-26.7, -19.7, -15.0], "spread": [6.9, 5.1, 4.3]}, "notes_on_the_results": {"doubts": ["A path with a saddle 1.01 eV lower was passed over, for its poorer product or its other stages.", "The layer is crowded, in that its weakest molecule gains 0.4 eV less than a lone one in r²SCAN+rVV10. Any one molecule's loss can relieve that, so a fast loss may only thin the layer."]}}}, "SiOCH": {"no_layer": "No layer was built, since by r²SCAN+rVV10 the whole molecule leaves within a second even at 100 °C, and no reaction that was found would leave a lasting product within an hour at 1 kPa and up to 400 °C."}}, "precursor_on_a_full_layer": {"Ru(0001)": {"cell": "1.57 nm², with 136 atoms in the slab and its layer, 2×2 k-points and a cutoff of 540 eV", "whole_molecule": {"held_by": "no bond or hydrogen bond, going by distances", "shortest_distances_Å": {"its O to an inhibitor's H": 2.58}, "height_of_its_Ru_above_the_undisturbed_layer's_highest_heavy_atom_Å": 3.7, "bader_charge_of_the_bound_molecule_e": -0.02, "binding_energy_eV": {"r²SCAN+rVV10": -0.63, "rev-vdW-DF2": -0.51, "optB88-vdW": -0.69, "spread": "0.18 eV (29%)"}, "vibrations": "estimated", "desorption": {"log10_prefactor_per_second_at_250_C": 17.6, "log10_rate_constant_per_second": {"r²SCAN+rVV10": [11.3, 12.5, "at once"], "rev-vdW-DF2": [12.8, "at once", "at once"], "optB88-vdW": [10.7, 12.0, 12.9], "spread": [2.1, null, null]}}}, "fastest_reaction_by_r²SCAN+rVV10_at_250_C": {"equation": "Ru(tmm)(CO)₃ → C₇H₅O₃Ru* + H*, by C–H scission", "doubts": ["Some of these results are doubtful; see the notes after them."], "sort": "scission of one of its C–H bonds", "lengths_at_its_top_Å": {"C–H, parting": 1.5}, "barrier_eV": {"r²SCAN+rVV10": 1.19, "rev-vdW-DF2": 1.21, "optB88-vdW": 1.32, "spread": "0.13 eV (11%)"}, "top_eV": {"r²SCAN+rVV10": 0.55, "rev-vdW-DF2": 0.7, "optB88-vdW": 0.63, "spread": "0.15 eV (27%)"}, "reaction_energy_eV": {"r²SCAN+rVV10": -0.35, "rev-vdW-DF2": -0.15, "optB88-vdW": -0.2, "spread": "0.20 eV (57%)"}, "vibrations": "estimated", "log10_prefactor_per_second_at_250_C": 11.9, "notes_on_the_results": {"doubts": ["By r²SCAN+rVV10 at 250 °C its H could return within a second, so its rate holds only if that H is carried off.", "The search moved inhibitors by up to 1.9 Å across the face, and the energies include that. No barrier to those moves was calculated, so the layer may block more than this shows."]}}, "log10_rate_of_the_fastest_reaction_per_site_per_second": {"r²SCAN+rVV10": [-6.0, -5.8, -5.1], "rev-vdW-DF2": [-8.5, -7.2, -6.3], "optB88-vdW": [-7.1, -6.1, -5.4], "spread": [2.5, 1.4, 1.2]}}}, "precursor_on_a_layer_with_one_molecule_missing": {"Ru(0001)": {"cell": "1.57 nm², with 124 atoms in the slab and its layer, 2×2 k-points and a cutoff of 540 eV", "not_searched": ["No further reaction was searched, since in the learned potential the precursor reacts freely with the face itself."], "whole_molecule": {"held_by": "bonding of its C to the face's Ru, bonding of its Ru to the face's Ru and bonding of its O to the face's Ru", "shortest_distances_Å": {"its Ru to the face's Ru": 2.62, "its C to the face's Ru": 1.96}, "height_of_its_Ru_above_the_undisturbed_layer's_highest_heavy_atom_Å": 0.1, "bader_charge_of_the_bound_molecule_e": -1.28, "binding_energy_eV": {"r²SCAN+rVV10": -3.71, "rev-vdW-DF2": -3.14, "optB88-vdW": -2.97, "spread": "0.74 eV (20%)"}, "vibrations": "estimated", "desorption": {"log10_prefactor_per_second_at_250_C": 19.0, "log10_rate_constant_per_second": {"r²SCAN+rVV10": [-24.9, -16.5, -10.8], "rev-vdW-DF2": [-18.2, -11.0, -6.2], "optB88-vdW": [-16.1, -9.4, -4.9], "spread": [8.8, 7.1, 5.9]}}}, "fastest_reaction_by_r²SCAN+rVV10_at_250_C": {"equation": "Ru(tmm)(CO)₃ → Ru(tmm)(CO)₂* + CO*", "doubts": ["Some of these results are doubtful; see the notes after them."], "sort": "scission of its Ru–CO bond", "lengths_at_its_top_Å": {"Ru–C, parting": 2.55}, "barrier_eV": {"r²SCAN+rVV10": 0.05, "rev-vdW-DF2": 0.02, "optB88-vdW": -0.09, "spread": "0.14 eV"}, "top_eV": {"r²SCAN+rVV10": -3.66, "rev-vdW-DF2": -3.12, "optB88-vdW": -3.07, "spread": "0.59 eV (16%)"}, "reaction_energy_eV": {"r²SCAN+rVV10": -3.83, "rev-vdW-DF2": -3.36, "optB88-vdW": -3.31, "spread": "0.52 eV (14%)"}, "vibrations": "estimated", "log10_prefactor_per_second_at_250_C": 12.2, "notes_on_the_results": {"doubts": ["By r²SCAN+rVV10 at 250 °C its product mostly falls back, so its rate rests on the assumed further step, and would be higher if that is quicker, as when its parts move apart on the metal or one of them desorbs.", "Its saddle wasn't followed down to the reactants and the products.", "The search moved inhibitors by up to 1.8 Å across the face, and the energies include that. No barrier to those moves was calculated, so the layer may block more than this shows."]}}, "log10_rate_of_the_fastest_reaction_per_site_per_second": {"r²SCAN+rVV10": [0.8, 0.5, 0.3], "rev-vdW-DF2": [2.0, 1.5, 1.2], "optB88-vdW": [3.4, 2.7, 2.2], "spread": [2.6, 2.2, 1.9]}}}, "comparison": {"about": "These are calculated steps on ideal slabs, and no forecast of whether or where a film grows, even where the methods agree. A rule that we built on such steps called 22 of 50 published cases of selective deposition rightly (44%), where always saying “no selectivity” gets 25. What follows comes from the same states as the rates above. The precursor's uptake is how often an empty site gains it for at least a second. Where the bound molecule stays that long, every collision is assumed to count, less any that a calculated saddle before that state turns back. Otherwise it's the collisions times the chance of its likeliest reaction that leaves its central atom there. It has a range where a product can fall back or carry that atom off, or where the whole molecule, if it ignored its neighbours, would fill most sites but leaves within a second, as the further step that uses that state up takes a second or no time. Where r²SCAN+rVV10 has a by-product leave within that second, its calculated exit is the further step, and gives no range. By our own criterion the inhibitor stays where a lone molecule takes the layer's form within 100 s at 100 Pa, and then can't return to the gas within a second. A form that loses an H to a metal, or an acidic one to a bare metallic nitride's N or a metal's adsorbed O (whose hop to the metal is assumed), stays instead unless it's over 0.2 eV uphill in free energy, with that H adsorbed or gone as H₂ at 0.1 Pa, and always where we lack the H's energy. The layer is then taken to be complete, unless heat removes one of its molecules, or takes one over the top of a scission on a metal (other than a β hydrogen's), within a second, which may only thin it, and the precursor then has no rate. Nor has it where a form that wouldn't last crosses such a top, or loses one of two fragments other than H, sooner than it returns to the gas. Otherwise, where no form stays the surface is taken to be clean, though a few molecules may still break there, and where only another form does, whose layer wasn't calculated, the precursor has no rate. A layer is full by our own cut-off on what a further molecule gains, and a missing molecule's site is as it was before the inhibitor came. Further bonds, cross-links and reactions of a molecule's leftover ligands are left out, and only a few sorts of loss were searched. A form that has given off a by-product is assumed not to return, though on a hydroxylated oxide it might, by taking a neighbouring OH's proton.", "the_inhibitor's_fate": {"Ru(0001)": {"note": "These leave out its decomposition, which has no calculated rate.", "r²SCAN+rVV10": ["stays unless it decomposes", "stays unless it decomposes", "stays unless it decomposes"], "rev-vdW-DF2": ["stays unless it decomposes", "stays unless it decomposes", "stays unless it decomposes"], "optB88-vdW": ["stays unless it decomposes", "stays unless it decomposes", "stays unless it decomposes"]}, "SiOCH": {"r²SCAN+rVV10": ["reacts too slowly to stay", "reacts too slowly to stay", "reacts too slowly to stay"], "rev-vdW-DF2": ["reacts too slowly to stay", "reacts too slowly to stay", "reacts too slowly to stay"], "optB88-vdW": ["reacts too slowly to stay", "reacts too slowly to stay", "reacts too slowly to stay"], "HSE06-D3(BJ)": ["reacts too slowly to stay", "reacts too slowly to stay", "reacts too slowly to stay"], "ωB97M-V": ["reacts too slowly to stay", "reacts too slowly to stay", "reacts too slowly to stay"]}}, "log10_of_the_precursor's_uptake_on_Ru(0001)_over_that_on_SiOCH": {"without the inhibitor": {"r²SCAN+rVV10": [11.0, 10.3, "8.9 to 11.4"], "rev-vdW-DF2": [11.2, "9.9 to 11.8", "9.0 to 12.7"], "optB88-vdW": [8.2, "7.5 to 8.8", "7.0 to 10.2"], "spread": [3.0, 3.0, 2.5]}}, "at_250_C": {"the inhibitor": "By r²SCAN+rVV10, on Ru(0001) the inhibitor stays unless it decomposes, and on SiOCH it reacts too slowly to stay. On Ru(0001) one more molecule would still lower the free energy, by about 1.4 eV, so a real layer is probably denser, and may block better. On Ru(0001) no rate is given for the layer's loss by heat. The film's own surface is like Ru(0001), so in this model further doses of the inhibitor would fare on the film as they do there.", "without the inhibitor": "By r²SCAN+rVV10, on Ru(0001) the precursor binds by 4.2 eV and stays, and is assumed to be taken up at every collision, which is an upper limit, as any barrier on its way in is left out. On Ru(0001) its bound state already has a bond far longer than in the gas, and so is partly reacted. On SiOCH the precursor is taken up by reacting (O–H* + Ru(tmm)(CO)₃ → O–Ru(CO)₃(tmm·H)*), at about 10^-6 s⁻¹. On SiOCH that reaction may have an easier way than the one that is given, so the rate may be too low. Its calculated uptake is at least tenfold faster on Ru(0001) by all 3 methods."}}, "run_times": {"about": "Measured hours of all the calculations that this pair draws on, most of which other records share. A card is a GPU.", "programs": ["dft", "dft", "PET-MAD-S 1.6.0", "simple-dftd3 1.7"], "r²SCAN+rVV10": {"core_hours": 1860.36}, "rev-vdW-DF2": {"core_hours": 207.29}, "optB88-vdW": {"core_hours": 289.57}, "HSE06-D3(BJ)": {"core_hours": 2.0, "card_hours": 0.09}, "ωB97M-V": {"core_hours": 4.71, "card_hours": 0.18}, "searches, and other runs": {"core_hours": 506.65, "card_hours": 0.25}}}